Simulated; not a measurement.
{"material": "amorphous Hf₇₃Nb₁₇La₁₀ oxide", "nominal_atomic_percent": {"Hf": 24.05, "La": 3.29, "Nb": 5.6, "O": 67.05}, "how_its_cells_were_made": "The learned potential PET-MAD-S 1.6 cooled 6 melts of about 100 atoms (starting temperature 4200 to 4500 K) at 93 to 290 K/ps, with its pressure corrected to DFT's, to 45% of their starting temperature, and then to 300 K in a few ps. VASP, in r²SCAN+rVV10 without spin, then relaxed each glass's atoms and volume at 0 K. Springs kept the hot anions from pairing. So fast a quench leaves more disorder than a real glass has, and the composition may really crystallise or unmix.", "cell": "Number 1 of 6. One cell's values scatter about the glass's.", "atoms_in_the_cell": {"Hf": 24, "La": 3, "Nb": 5, "O": 65}, "structure": {"method": "A learned potential's quench, last relaxed in r²SCAN+rVV10 by our DFT code.", "cubic_cell_side_angstrom": 10.708, "positions_angstrom": {"Hf": [[7.37, 10.39, 7.64], [6.86, 0.86, 4.7], [4.15, 1.74, 7.27], [9.54, 7.29, 1.36], [9.69, 5.42, 8.8], [4.87, 4.39, 9.35], [9.78, 2.41, 7.53], [9.11, 10.31, 10.37], [4.99, 6.5, 1.32], [1.44, 2.99, 4.52], [9.89, 0.72, 4.38], [4.73, 0.88, 10.24], [2.3, 8.31, 1.56], [4.74, 3.73, 4.93], [3.77, 9.11, 7.32], [1.41, 10.5, 9.15], [1.87, 6.93, 9.64], [1.63, 3.44, 9.29], [5.09, 7.13, 4.4], [7.71, 2.55, 10.3], [6.64, 9.67, 1.71], [8.06, 8.1, 4.78], [1.06, 1.15, 1.82], [10.36, 4.06, 0.98]], "La": [[8.0, 4.26, 3.47], [2.28, 5.68, 6.65], [3.57, 10.4, 4.04]], "Nb": [[6.57, 7.43, 9.3], [0.07, 6.53, 4.14], [4.45, 3.08, 1.87], [10.61, 8.79, 6.94], [6.87, 4.96, 7.16]], "O": [[0.5, 4.2, 7.75], [3.54, 1.6, 1.21], [0.38, 3.07, 2.7], [3.45, 0.16, 8.81], [3.42, 0.19, 6.29], [10.63, 2.29, 5.68], [2.93, 3.09, 6.01], [0.3, 0.19, 0.1], [1.68, 9.4, 7.47], [3.9, 8.41, 5.44], [6.59, 6.95, 5.69], [5.26, 1.83, 5.54], [6.65, 8.19, 3.32], [0.54, 7.62, 0.6], [5.52, 6.06, 8.11], [5.69, 2.67, 0.15], [9.56, 3.44, 9.63], [6.3, 7.92, 0.54], [0.21, 6.99, 8.34], [7.94, 6.44, 8.25], [5.84, 2.94, 3.16], [0.73, 5.14, 10.24], [8.99, 5.96, 10.68], [8.63, 1.17, 9.02], [8.49, 3.34, 1.25], [10.06, 0.51, 2.45], [8.58, 9.04, 1.11], [5.49, 8.67, 8.4], [7.48, 0.62, 0.53], [0.6, 7.35, 5.8], [8.68, 8.76, 6.69], [6.26, 10.09, 6.06], [4.1, 7.97, 2.64], [3.23, 6.85, 0.45], [5.06, 3.82, 7.23], [10.02, 5.52, 2.41], [7.79, 9.08, 9.27], [6.88, 3.83, 8.88], [1.41, 7.35, 3.1], [3.29, 3.35, 3.4], [1.53, 1.08, 3.9], [2.91, 5.07, 8.95], [8.72, 4.24, 7.21], [5.86, 0.98, 8.45], [8.4, 1.06, 6.53], [0.02, 9.97, 5.55], [4.04, 5.59, 5.16], [5.62, 5.59, 2.98], [6.68, 4.29, 5.4], [0.87, 1.69, 8.39], [8.34, 2.09, 4.1], [4.1, 4.55, 0.81], [3.6, 2.63, 9.16], [5.98, 5.78, 10.4], [0.99, 4.94, 4.7], [10.23, 9.76, 8.64], [8.28, 10.14, 4.26], [2.22, 10.17, 2.09], [3.02, 7.4, 8.03], [9.57, 7.96, 3.32], [1.13, 2.7, 0.37], [5.03, 10.07, 0.63], [2.19, 8.94, 10.18], [8.97, 6.15, 4.83], [5.77, 0.11, 3.18]]}}, "density": {"method": "The volume that VASP's r²SCAN+rVV10 gave after the learned potential's quench.", "known_error": "It was 4% from the measured density (root mean square) in 45 oxide glasses and dense films.", "g_per_cm3": 8.39}, "thermal_conductivity": {"method": "Calculated by the harmonic theory of Allen and Feldman, in r²SCAN+rVV10 without spin, by our plane-wave PAW DFT code. That relaxed the cell's atoms again at its volume, to 0.003 eV/Å, and found its force constants by perturbation theory, at 500 eV and Γ. They were interpolated to 4×4×4 wavevectors, with the long-ranged forces of the Born charges. A mode's diffusivity sums its couplings to the others by the heat flux, and we gave that sum's delta function a Gaussian's standard deviation of 1.1 meV, which is four spacings of the lower half of the modes. The modes have Bose–Einstein statistics, and the structure is frozen at every temperature. Anharmonicity, the long free paths of sound waves, any electrons' heat and a film's interfaces are left out.", "known_error": "It usually reads low, and it failed its check on films. For about 55 bulk oxide glasses at room temperature, it gave a median 0.8 of the measured value, and 0.65 to 1.1 for eight in ten. About a quarter of those were measured as diffusivities, which we multiplied by our own heat capacities. For 19 oxide and nitride films the median was 0.8 too, but that range was 0.5 to 1.6, and it predicted the changes between one laboratory's films no better than assuming none. In–Zn and In–Ga–Zn oxides read 0.45 to 0.75, and no oxide of Hf or Zr could be checked. Other temperatures are nearly unchecked, and the cold values can be much lower still, as Si₃N₄'s was at 100 K.", "at_300_k_w_per_m_k": 0.84, "along_x_y_and_z_at_300_k_w_per_m_k": [0.749, 0.865, 0.904], "by_temperature_w_per_m_k": {"100 K": 0.42, "150 K": 0.577, "200 K": 0.694, "250 K": 0.779, "300 K": 0.84, "400 K": 0.916, "500 K": 0.959, "600 K": 0.984}}, "dielectric_response": {"method": "Perturbation theory in r²SCAN+rVV10 by our DFT code, on a shifted 2×2×2 mesh, with the ions' part from the harmonic modes at Γ. One soft mode can dominate that part in a cell.", "known_error": "These weren't themselves checked against measurements. In 356 oxide cells both constants were a median 2% above those of a method in VASP, whose static constant erred by about 25% against measured oxides. That one was 1.6 to 1.8 times too high for five of nine films with much La or Zr, and only 0.4 to 0.6 of the four highest measured constants, those of Nb₂O₅, SrTa₂O₆, LaLuO₃ and a bismuth borate.", "electronic_dielectric_constant": 4.53, "static_dielectric_constant": 20.7, "mean_born_charges_e": {"Hf": 5.05, "La": 4.43, "Nb": 5.96, "O": -2.53}}, "notes_on_the_results": {"remarks": ["1 of the 6 melts showed Bragg peaks at first, and ended amorphous only when cooled again, faster."]}, "run_times": ["r²SCAN+rVV10 relaxation, perturbation theory with a field and Allen–Feldman sums in our DFT code (97 atoms): 747 s on 16 vCPUs (AMD EPYC)."]}